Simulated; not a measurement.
{"formula": "CeS2I2", "space_group": "P-1", "property": "Bader charges", "method": {"name": "r²SCAN+rVV10, with Bader's analysis of the density", "program": "our DFT code", "known_error": "In our tests on over 100 crystals, our DFT code's and VASP's mean charges of an element differed by 0.01 e in the median, and by about 0.3 e at most, in perchlorates, where our DFT code's match a calculation with all the electrons."}, "notes": ["A Bader charge is not an oxidation state: in a salt it's usually smaller, and in an alloy it also counts how the atoms share the space.", "Our own script averages the atoms' charges, and gives any maximum of the density on a bond between two like atoms of a non-metal or metalloid to those atoms.", "The values leave out spin–orbit coupling.", "The remaining notes are on the crystal's structure and ground state.", "r²SCAN leaves the 4f electron of trivalent Ce at the Fermi level, which can make an insulator a metal. A partly filled 4f shell has several states in r²SCAN, and a calculation can end in one that is up to 0.1 eV per atom above the lowest."], "caution": "The crystal's structure or ground state is in some doubt; see the notes after the results.", "values": {"mean_charges_e": {"Ce": 1.85, "S": -0.42, "I": -0.5}, "mean_basin_volumes_Å3": {"Ce": 19.0, "S": 28.2, "I": 46.9}}, "structure": {"cell": {"a": 7.541, "b": 7.575, "c": 8.029, "alpha": 65.99, "beta": 61.47, "gamma": 60.29}, "sites": [["Ce", "2i", 0.1448, 0.1421, 0.0018], ["S", "2i", 0.1424, 0.0468, 0.7033], ["S", "2i", 0.293, 0.7849, 0.8762], ["I", "2i", 0.0421, 0.4172, 0.2621], ["I", "2i", 0.4193, 0.7927, 0.2675]], "relaxed_in": "r²SCAN+rVV10", "starting_structure": "a calculated one from the Alexandria database"}, "ground_state": {"method": "r²SCAN+rVV10", "program": "our DFT code", "energy_above_hull_meV_per_atom": 12, "magnetic_order": "none"}, "notes_on_the_results": {"notes": ["The remaining notes are on the crystal's structure and ground state.", "At its size, the gap in r²SCAN+rVV10 is typically 20 to 40% too narrow, by our tests, and can be under half the real one.", "Its Ce comes out tetravalent, with no moment, which is doubtful in a compound without N, O, F or Cl: in our tests Ce was trivalent in all 30 such compounds that had a gap and a measured structure, though most of their formulas ask for that. So the real crystal, if it exists, may have moments on Ce, and then a narrower gap or none, whatever the method's usual error."]}, "run_times": {"this_property": ["Our DFT code, r²SCAN+rVV10 single point with Bader charges (10 atoms, 5×5×5 k-mesh): 24 s on 16 vCPUs (AMD EPYC)."]}}